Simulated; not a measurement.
{"formula": "Ca3Ta2O8", "space_group": "Cmce", "property": "spin–orbit splittings at the band edges", "method": {"name": "r²SCAN with spin–orbit coupling", "program": "dft", "known_error": "In our tests on 11 semiconductors with no atom heavier than tellurium, r²SCAN's split-off energies were typically 5% under the measured ones (in Carrier and Wei, arXiv:cond-mat/0403409), while its gaps are usually too narrow, and its spin splittings have had only one test against measurement (Sakano et al., arXiv:1205.3005)."}, "notes": ["The bands, and so the gap, were made self-consistent with spin–orbit coupling, with no atom moved.", "The crystal has an inversion, which with time reversal keeps every level twofold, so no band's spins are split.", "The remaining notes are on the crystal's structure and ground state.", "In a wide-gap oxide of Ti, V, Nb, Ta, Mo or W, the gap in r²SCAN is typically 0 to 15% below the measured edge of absorption, by our tests."], "caution": "The crystal's structure or ground state is in some doubt; see the notes after the results.", "structure": {"cell": {"a": 6.791, "b": 12.611, "c": 9.216}, "sites": [["Ca", "4a", 0, 0, 0], ["Ca", "8e", 0.25, 0.142, 0.25], ["Ta", "8f", 0, 0.1148, 0.6179], ["O", "8f", 0, 0.0024, 0.252], ["O", "8f", 0, 0.2406, 0.7211], ["O", "16g", 0.2209, 0.114, 0.5015]], "relaxed_in": "r²SCAN", "starting_structure": "a calculated one from the Alexandria database"}, "values": {"r²SCAN_gap_without_the_coupling_eV": 5.18, "r²SCAN_gap_with_the_coupling_eV": 5.18, "valence_top_at": "Γ", "conduction_bottom_at": "Γ", "valence_spin_splitting_meV": 0, "valence_spin_splitting_coefficient_α_eV_Å": 0, "conduction_spin_splitting_meV": 0, "conduction_spin_splitting_coefficient_α_eV_Å": 0}, "ground_state": {"method": "r²SCAN", "program": "dft", "energy_above_hull_meV_per_atom": 95, "magnetic_order": "none"}, "notes_on_the_results": {"notes": ["Without the coupling, neither edge is a threefold level that lies clear of the other bands, so no split-off energy is given.", "The remaining notes are on the crystal's structure and ground state.", "Another structure of this formula, one from the Materials Project in space group I4_1/a, lies 70 meV per atom below the crystal."]}, "run_times": {"this_property": ["r²SCAN+SOC single point with band energies (26 atoms, 24 k-points, with a search for the band edges over many further k-points): 37 s on 16 vCPUs (AMD EPYC)."]}}